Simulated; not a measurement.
{"formula": "Ni2Pt3Zn", "space_group": "P4/mmm", "property": "magnetic ground state among collinear orders", "method": {"name": "r²SCAN", "program": "dft", "known_error": "On metals of V to Ni other than oxides and halides in our tests, it told rightly whether a magnet has a net moment or is an antiferromagnet in 82 of 96, made strong magnets' net moments 14% too large on average, and gave moments to 13 of 22 that have no magnetic order. Its competing phases and elements may have used any of our builds. Put on one zero, their energies agreed within 0.13 meV per atom in nine of ten, but about one magnetic run in fifty ended in another state."}, "notes": ["The moments are spins alone, and a site's is that within a sphere whose radius is about 0.4 of its atom's shortest bond.", "A label such as Pt1 counts that element's sites, in the structure's order.", "The values with spin–orbit coupling rest on a further run, with no atom moved and the spins started along c. All the others leave it out.", "Moments that are too large can reverse the polarisation's sign, as they do in iron.", "In our tests r²SCAN made most magnetic metals' net moments too large, a few by over half. A weak moment can be several times too large, and even a large one may not be real."], "caution": "Some of these results are doubtful; see the notes after them.", "values": {"magnetic_order": "ferromagnetic", "kind_of_order_is_decided_in_this_method": false, "net_moment_μB_per_formula_unit": 2.56, "magnetisation_T": 0.37, "site_moments_μB": {"Ni": 0.98, "Pt1": 0.43, "Pt2": 0.17}, "spin_polarisation_at_fermi_level_percent": -58, "with_spin_orbit": {"sizes_of_spin_moments_μB": {"Ni": 0.95, "Pt": {"from": 0.16, "to": 0.4}}, "net_spin_moment_μB_per_formula_unit": 2.46}, "without_it_on_the_same_k_points": {"sizes_of_spin_moments_μB": {"Ni": 0.97, "Pt": {"from": 0.16, "to": 0.42}}, "net_spin_moment_μB_per_formula_unit": 2.5}, "list_of_orders": [{"order": "spins opposed in none of the Ni–Ni pairs at 2.76 Å, none at 3.48 Å and all at 7.17 Å", "energy_meV_per_magnetic_atom": -0.5}, {"order": "parallel spins", "energy_meV_per_magnetic_atom": 0}, {"order": "spins opposed in all of the Ni–Ni pairs at 2.76 Å, all at 3.48 Å and all at 7.17 Å (no moment on Pt)", "energy_meV_per_magnetic_atom": 26}, {"order": "spins opposed in none of the Ni–Ni pairs at 2.76 Å, all at 3.48 Å and all at 7.17 Å (no moment on Pt)", "energy_meV_per_magnetic_atom": 29}]}, "structure": {"cell": {"a": 2.758, "c": 10.63}, "sites": [["Ni", "2g", 0, 0, 0.1636], ["Pt", "1c", 0.5, 0.5, 0], ["Pt", "2h", 0.5, 0.5, 0.328], ["Zn", "1b", 0, 0, 0.5]], "relaxed_in": "r²SCAN", "starting_structure": "a calculated one from the Alexandria database"}, "ground_state": {"method": "r²SCAN", "program": "dft", "energy_above_hull_meV_per_atom": 19}, "notes_on_the_results": {"notes": ["By their coarse meshes of k-points, the list's energies can be several meV off.", "The polarisation is averaged over about 0.1 eV, and is negative since it favours the minority spin.", "The magnetic order is undecided, since the lowest states are too close to rank with confidence. One of them has opposed spins and no net moment, and the values are for another.", "This is the lowest state found from 15 collinear starts. The list's distances and energies, per Ni, are from rougher runs with fewer k-points, on the structure relaxed from parallel spins. With the full k-points, and relaxed only where that promised a gain, the best other state lies 3.0 meV per Ni higher. The list leaves out further states, from +37 up."]}}